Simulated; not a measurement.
{"formula": "Cs2Ni3Se4", "space_group": "Fmmm", "property": "lattice thermal conductivity", "of": {"temperature_K": 300}, "method": {"name": "the phonons' Boltzmann equation with three-phonon, four-phonon and isotope scattering, and wave-like tunnelling between branches, on forces from r²SCAN+rVV10", "program": "The DFT code, phono3py 4.13 and FourPhonon 1.3, with our own scripts for the force constants", "known_error": "In our test of r²SCAN near 300 K on 44 crystals that are bonded in three dimensions, it lay typically 13% above single crystals' measured values and 50% above polycrystals', and one in ten was off by a factor of 2."}, "notes": ["The crystal is taken as perfectly ordered, and any mixing of its elements on one kind of site, as in a solid solution, would usually lower the conductivity, and greatly if their masses differ widely.", "The conductivity is a mean over directions, for the perfect lattice as it is at 0 K, whether or not that survives to this temperature.", "The force constants were fitted to the forces in 132 randomly displaced supercells, with Born charges found by perturbation theory with r²SCAN.", "The strongest bonds set the cubic forces' share, which says little of a loosely held atom.", "The carriers' medians are weighted by the heat that each mode carries, and that of the free path needn't be the product of the other two. These medians follow whichever modes still carry the heat, so more scattering can raise them.", "The carriers' speed along a direction is only its part that way, and the figures that name no direction are of the mean.", "Branches are counted from the lowest at each wavevector.", "The phonons' mesh has 1,100 wavevectors, and a listed mode's share of the heat is that of all its equivalent wavevectors together. The modes nearest Γ also stand for the longer waves that the mesh misses, so their shares, and those of the lowest frequencies, depend on the mesh.", "Tunnelling between branches is in the conductivity, and is left out of the shares of the heat and of the medians.", "An element's sites are numbered in the order in which the structure lists them.", "Wavevectors q are in the reciprocal axes of the conventional cell."], "caution": "The crystal's structure or ground state is in some doubt; see the notes after the results.", "structure": {"cell": {"a": 6.156, "b": 10.51, "c": 14.463}, "sites": [["Cs", "8i", 0, 0, 0.34], ["Ni", "4a", 0, 0, 0], ["Ni", "8e", 0.25, 0.25, 0], ["Se", "16m", 0, 0.1676, 0.1046]], "relaxed_in": "r²SCAN+rVV10", "starting_structure": "a calculated one from the Materials Project"}, "values": {"conductivity_W_per_m_K": 2.2, "conductivity_by_axis_W_per_m_K": {"a": 3.2, "b": 3.0, "c": 0.63}, "isotopically_pure_conductivity_W_per_m_K": 2.3, "conductivity_in_100_nm_grains_W_per_m_K": 1.7, "conductivity_by_axis_within_one_100_nm_grain_W_per_m_K": {"a": 2.5, "b": 2.3, "c": 0.4}, "frequency_below_which_heat_is_carried_in_100_nm_grains_cm-1": {"50%": 45, "90%": 127}, "percent_of_heat_by_the_lowest_three_branches_in_100_nm_grains": 61, "lattice_thermal_diffusivity_mm2_per_s": 1.5, "isochoric_heat_capacity_MJ_per_m3_K": 1.51, "heat_carriers": {"median_free_path_nm": 19, "median_speed_km_per_s": 1.6, "median_lifetime_ps": 11, "percent_of_heat_capacity_that_carries_half_the_heat": 2.7}, "heat_carriers_along_the_best_direction": {"median_speed_km_per_s": 1.4, "median_lifetime_ps": 11, "percent_of_heat_capacity_that_carries_half_the_heat": 2.0}, "heat_carriers_along_the_worst_direction": {"median_speed_km_per_s": 1.1, "median_lifetime_ps": 26, "percent_of_heat_capacity_that_carries_half_the_heat": 0.17}, "frequency_below_which_heat_is_carried_cm-1": {"50%": 40, "90%": 108}, "percent_of_heat_by_frequency_cm-1": {"0 to 20": 16, "20 to 40": 34, "40 to 60": 23, "60 to 80": 7, "80 to 100": 9, "100 to 120": 2, "120 to 140": 4, "over 140": 5}, "percent_of_heat_by_branch": {"1": 21, "2": 21, "3": 27, "4": 4, "5": 1, "6": 3, "7 to 27": 23}, "modes_that_carry_the_most_heat": [{"branch": 3, "at": "q = (1/11, 1/5, 1/5)", "equivalent_wavevectors": 8, "frequency_cm-1": 30, "speed_km_per_s": 3.3, "lifetime_ps": 24, "percent_of_heat": 2.3}, {"branch": 3, "at": "q = (1/11, 0, 0)", "equivalent_wavevectors": 2, "frequency_cm-1": 18, "speed_km_per_s": 3.6, "lifetime_ps": 69, "percent_of_heat": 2.2}, {"branch": 3, "at": "q = (1/11, 1/5, 0)", "equivalent_wavevectors": 4, "frequency_cm-1": 29, "speed_km_per_s": 3.5, "lifetime_ps": 32, "percent_of_heat": 1.9}, {"branch": 3, "at": "q = (0, 1/5, 0)", "equivalent_wavevectors": 2, "frequency_cm-1": 23, "speed_km_per_s": 3.6, "lifetime_ps": 42, "percent_of_heat": 1.9}, {"branch": 3, "at": "q = (0, 1/5, 1/5)", "equivalent_wavevectors": 4, "frequency_cm-1": 25, "speed_km_per_s": 3.4, "lifetime_ps": 28, "percent_of_heat": 1.6}, {"branch": 3, "at": "q = (0, 0, 1/5)", "equivalent_wavevectors": 2, "frequency_cm-1": 10, "speed_km_per_s": 2.2, "lifetime_ps": 150, "percent_of_heat": 1.6}, {"branch": 3, "at": "q = (1/11, 0, 1/5)", "equivalent_wavevectors": 4, "frequency_cm-1": 20, "speed_km_per_s": 3.3, "lifetime_ps": 30, "percent_of_heat": 1.4}, {"branch": 3, "at": "q = (1/11, 1/5, 2/5)", "equivalent_wavevectors": 8, "frequency_cm-1": 32, "speed_km_per_s": 2.8, "lifetime_ps": 18, "percent_of_heat": 1.0}], "heat_capacity_weighted_anharmonic_linewidth_percent_of_frequency": 1.3, "cubic_forces_at_classical_thermal_displacements_percent_of_harmonic": 21, "four_phonon_percent_of_heat_carrying_phonons_scattering": 11, "tunnelling_percent_of_conductivity": 3}, "ground_state": {"method": "r²SCAN+rVV10", "program": "dft", "energy_above_hull_meV_per_atom": 0, "magnetic_order": "none"}, "notes_on_the_results": {"notes": ["The conductivity would be 13% higher without four-phonon scattering, and unchanged in the relaxation-time approximation.", "Our own correction for the longest sound waves, which phono3py's mesh samples poorly, gives 8% of the conductivity.", "The grains' walls are taken to scatter every phonon. The conductivity in grains includes 0.07 W/(m K) of tunnelling, which was calculated again with the walls' scattering added to the modes' widths. The values by axis within one grain include tunnelling.", "Tunnelling isn't calculated again for the mean values without four-phonon scattering and with one isotope of each element, but is held at 0.07 W/(m K).", "By the fitted force constants, the lowest optical mode at Γ is 58 cm⁻¹, moving the atoms mostly along c, with 65% of its kinetic energy on Cs, 24% on Se and 12% on Ni; and the lowest mode of the waves that double the cell, at the zone-boundary point q = (0, 0, 1), is 18 cm⁻¹, moving the atoms mostly along b, with 40% of its kinetic energy on Se, 37% on Cs and 23% on Ni (15% on Ni2). Under 40 cm⁻¹ the fit can be off by tens of cm⁻¹, and can hide a weak instability. A mode can be low because its atoms are heavy, so these shares needn't show which atom is held most loosely.", "A separate calculation of its harmonic spectrum, by frozen waves, found no imaginary mode at its own wavevectors.", "The remaining notes are on the crystal's structure and ground state.", "At its size, the gap in r²SCAN+rVV10 is typically 20 to 40% too narrow, by our tests, and can be under half the real one."]}, "run_times": {"this_property": ["Drawing of randomly displaced supercells: 1 s on 4 vCPUs (Intel Xeon).", "r²SCAN+rVV10 single point, 128 runs: from 7 s (36 atoms, 6 k-points) to 54 s (45 atoms, 2×2×2 k-mesh) on 16 vCPUs (AMD EPYC), summing to 30 min.", "r²SCAN+rVV10 single point, 8 runs (27 atoms): from 11 s to 28 s (both of those: 9 k-points) on 4 vCPUs (AMD EPYC), summing to 2.5 min.", "r²SCAN DFPT permittivity and Born charges with their ground state (9 atoms, 5×5×5 k-mesh, further k-points of its own for the field's response): 22 s on 16 vCPUs (AMD EPYC).", "phono3py and FourPhonon, phonon Boltzmann transport with three-phonon scattering and randomly sampled four-phonon processes, after a fit of force constants to given forces (9 atoms, 1,100 three-phonon q-points): 4.9 min on 16 vCPUs (AMD EPYC).", "Together these used 9.7 vCPU-hours."]}}